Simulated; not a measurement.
{"formula": "La3AgO6", "space_group": "P2/m", "property": "large polarons", "method": {"name": "r²SCAN, by Fröhlich's model and Feynman's solution of it, from the band masses, the Born charges and the vibrations at Γ", "program": "dft", "known_error": "In our tests on six simple semiconductors and halides, the electrons' coupling lay within 20% of the value that follows from measurements in five (listed by Devreese, arXiv:cond-mat/0004497) and was half of it in CuCl (whose measured phonon we took from memory), and holes, edges of d or f bands and compounds of Pb, Bi or Po weren't tested."}, "notes": ["Masses are in electron masses, at the polar phonons' energy from each band edge, and α is the Fröhlich coupling. The model leaves out short-range forces, which can trap a carrier whatever its α.", "Here k is in the reciprocal vectors of the cell that is given.", "The remaining notes are on the crystal's structure and ground state.", "In our tests on oxides and fluorides of Cu or Ag that is beyond divalent, the gap in r²SCAN was typically 45 to 65% narrower than HSE06's, which may itself be too wide."], "caution": "Some of these results are doubtful; see the notes after them.", "structure": {"cell": {"a": 3.979, "b": 5.754, "c": 6.978, "beta": 104.16}, "sites": [["Ag", "1a", 0, 0, 0], ["La", "1c", 0, 0, 0.5], ["La", "2n", 0.3854, 0.5, 0.2258], ["O", "2l", 0.5, 0.2538, 0.5], ["O", "4o", 0.1375, 0.2487, 0.8332]], "relaxed_in": "r²SCAN", "starting_structure": "a calculated one, made by putting other elements into a structure from the Materials Project or the Crystallography Open Database and relaxing it with the learned potential PET-OMat"}, "values": {"electron_frohlich_coupling": 3.44, "electron_polaron_binding_meV": 188, "electron_polaron_mass_m_e": 4.4, "hole_frohlich_coupling": 3.73, "hole_polaron_binding_meV": 205, "hole_polaron_mass_m_e": 5.8, "mean_longitudinal_polar_phonon_meV": 52}, "ground_state": {"method": "r²SCAN", "program": "dft", "energy_above_hull_meV_per_atom": 0, "magnetic_order": "none"}, "notes_on_the_results": {"notes": ["ε∞ is 5.23 and ε₀ is 19.0, and 1/ε∞ − 1/ε₀, as a mean over directions, is 0.139. The longitudinal polar modes that screen most lie between 21 and 77 meV. One mean stands for them only roughly.", "Electrons, at the zone-boundary point k = (0, 0.5, 0.5): the conductivity mass is 1.7, and α uses ⟨√m⟩² = 2.1. Summed over the polar modes, α is 3.44, and with a mean phonon of 52 meV the length √(ħ/2mω) is 6.0 Å. The polaron is bound by 188 meV, and its mass is 4.4. With the band's anisotropy, the coupling adds to the polaron's mass, to first order, as α = 4.31 would in a round band. By direction and band, the masses run from about 0.81 to 14 or more, so one mass stands for them only roughly. So heavy a carrier, with so short a length, may really be a small polaron, which this model doesn't describe. The band is no ellipsoid, and by a rough estimate its warping could change the polaron's mass by a tenth to a fifth.", "Holes, at the zone-boundary point k = (0.5, 0, 0): the conductivity mass is 2.4, and α uses ⟨√m⟩² = 2.5. Summed over the polar modes, α is 3.73, and with a mean phonon of 52 meV the length √(ħ/2mω) is 5.4 Å. The polaron is bound by 205 meV, and its mass is 5.8. By direction and band, the masses run from about 1.6 to 5.6 or more, so one mass stands for them only roughly. So heavy a carrier, with so short a length, may really be a small polaron, which this model doesn't describe. Another valley at the zone-boundary point k = (0.5, 0.5, −0.5), 0.11 eV further from the gap, is left out.", "Each band within 0.12 eV of an edge is calculated out to 0.4 Å⁻¹ from it, and interpolated smoothly between the calculated directions. The conductivity mass is from the carriers' mean squared speed in those bands, by Boltzmann's weights. Their kT is set to two fifths of the phonons' energy, so that a parabolic band's current would be carried at that energy.", "For the coupling and the range of masses, a band is taken as a parabola in each direction, which understates α and the polaron's mass where it flattens further out. Where it doesn't reach the phonons' energy, the parabola is fitted where it comes nearest to that, and is rough. In the coupling, a split-off band counts by its Boltzmann factor at 300 K, or is left out if it's over 0.04 eV away and flat in some direction. A polaron's mass is the conductivity mass times the factor that Feynman's whole solution gives for the ellipsoid that best fits its band.", "With so narrow a calculated gap, ε∞ and a light band's mass can be far off, and the polarons' values with them.", "The remaining notes are on the crystal's structure and ground state.", "The crystal's relaxation began in space group P-1 with 10 atoms in the primitive cell, and ended within 0.03 Å of the higher symmetry of space group P2/m."]}, "run_times": {"this_property": ["r²SCAN DFPT Γ-point phonons, permittivity and Born charges with their ground state (10 atoms, 90 k-points, further k-points of its own for the field's response): 38 s on 16 vCPUs (AMD EPYC).", "r²SCAN single point with band energies, 2 runs (10 atoms, 60 k-points, bands at 189 k-points): 10 to 22 s each on 16 vCPUs (AMD EPYC).", "r²SCAN single point with band energies, 3 runs (10 atoms, 60 k-points): from 11 s (bands at 23 k-points) to 11 s (bands at 29 k-points) on 4 vCPUs (AMD EPYC), summing to 33 s.", "r²SCAN single point with band energies (10 atoms, 60 k-points, bands at 190 k-points): 65 s on 4 vCPUs (Intel Xeon).", "Together these used 25 vCPU-minutes."]}}